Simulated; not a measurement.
{"reaction": "TeH(vinyl) → Te + C2H4", "what": "Reductive elimination of H–vinyl from hydrido(vinyl)tellurium, in the gas", "ligands": {"vinyl": "vinyl"}, "about": "Each species is calculated as one uncharged molecule in vacuum, in its lowest form found, whatever its form in a real solid, liquid or vapour. Molecules are chosen to fill series, and some have never been made.", "series": ["Reductive elimination of H–vinyl from MH(vinyl), in the gas", "Reductive elimination of H–X from TeHX, in the gas"], "method": {"program": "The DFT code, in Gaussian basis sets, with all electrons and scalar relativity (X2C).", "structures": "Shapes, conformers and spins were searched with the learned potential OrbMol-v2. The lowest few of each spin were then relaxed in PBE0-D3(BJ), which also gave the harmonic vibrations. That used x2c-TZVPPall on C and H, and the energies' basis on other atoms.", "energies": "Single points on those structures, each with a search for lower electronic states, in x2c-TZVPPall (quadruple zeta from K on) with added diffuse functions, and with no counterpoise correction. Open shells are unrestricted, and so is a singlet where that lowers it. Each species has the spin that is lowest in ωB97M-V, which is the main method. ωB97M(2) is a double hybrid.", "CCSD(T)": "On restricted Hartree–Fock orbitals, in x2c-TZVPPall, plus MP2's change on going to x2c-QZVPPall with added diffuse functions. Hf to Hg instead have cc-pwCVTZ-PP and cc-pwCVQZ-PP, with core potentials. The valence is correlated, with any shells just under it, and the rest is frozen. It isn't extrapolated to a complete basis.", "thermal_terms": "An ideal gas at 1 bar, of rigid rotors with PBE0-D3(BJ)'s unscaled harmonic vibrations. The entropy of modes under about 100 cm⁻¹ is damped by Grimme's formula. Only one conformer counts, so entropies and free energies of floppy molecules are rough. All the methods share these terms, and the spin–orbit shift.", "charges_and_bond_orders": "Intrinsic charges and spin populations come from the DFT code's own form of intrinsic atomic orbitals, and bond orders are Wiberg–Mayer indices in similar orbitals.", "spin_orbit_coupling": "Only degenerate radicals' first-order lowering is counted, from their PBE0 orbitals, or for a free atom from the DFT code's built-in PBE atom."}, "check_against_measurements": "This reaction counts as unchecked, as the check had too few cases like it. On 16 measured enthalpies of reductive elimination (of H2, CH4, SiH4 or a halogen, mostly from groups 13 and 14), ωB97M-V is off by a mean of 11 kJ/mol (3.7%), and passes the marks that were set beforehand.", "check_of_the_search": "Of 139 random reactions that were searched again, with 2.5 times the effort and other random starts, 0 of 263 species and 2 of 32 saddles came out over 4 kJ/mol lower. The largest fall in a barrier was 41 kJ/mol (13%). The reaction enthalpies moved by a mean of 0.1 kJ/mol (0.04%). That leaves out 1 whose repeat hadn't ended.", "doubts": ["Te has a degenerate ground state, whose spin–orbit lowering (about 27 kJ/mol to first order) is treated only roughly, and may be missed in part or wholly. Every method shares that error."], "products_less_reactants": {"enthalpy_at_298_K_kJ_per_mol": {"ωB97M-V": 63.4, "PBE0-D3(BJ)": 79.5, "r²SCAN-D4": 75.9, "ωB97M(2)": 73.1, "CCSD(T)": 69.3}, "agreement": "The 5 values agree on its sign. They span 16 kJ/mol, or 25% of ωB97M-V's.", "its_parts_kJ_per_mol": {"ωB97M-V electronic energy": 80.5, "spin–orbit shift": -26.6, "PBE0-D3(BJ) zero-point energy": 7.7, "heating to 298 K": 1.9}, "PBE0-D3(BJ)_entropy_at_298_K_J_per_mol_K": 95, "ωB97M-V_Gibbs_energy_at_1_bar_kJ_per_mol": {"298 K": 35, "500 K": 16, "700 K": -3}, "D3(BJ)_dispersion's_part_of_PBE0's_value_kJ_per_mol": 7.1}, "barrier": {"path": "One step, in the reactant's spin, in which a hydrogen moves from the centre to the ligand, which leaves. No other mechanism was searched, and one may be faster. No saddle in the product's spin was searched, nor the crossing to it, so the real rate may be higher or lower by powers of ten.", "search": "It's the lowest found in 24 tries with the learned potential OrbMol-v2, refined in PBE0-D3(BJ). It was followed downhill to both sides in PBE0-D3(BJ) too.", "check_against_measurements": "This reaction counts as unchecked, as the check had too few cases like it. A check on 9 measured activation energies (of β-hydride elimination from alkyls of B, Al and Ga, and of the decay of SiH4, Si2H6 and GeH4) missed its marks, as only 5 gave a saddle in PBE0. With ωB97M-V added for such saddles, 9 of the same cases give one, and ωB97M-V is off by a mean of 10 kJ/mol (6.3%), and most on Si2H6, whose saddle lies under its products. Its changes between like molecules are 83% off, and too few are clear for a verdict.", "notes": ["The saddle is a singlet, and leads to products of that spin or to their complex. Reaching the triplet product needs a change of spin, and a saddle in that spin may lie lower."], "from_the_separate_reactants_to_the_saddle_without_tunnelling": {"enthalpy_at_298_K_kJ_per_mol": {"ωB97M-V": 134.5, "PBE0-D3(BJ)": 122.0, "r²SCAN-D4": 116.7, "ωB97M(2)": 132.7, "CCSD(T)": 128.8}, "agreement": "The 5 values agree on its sign. They span 18 kJ/mol, or 13% of ωB97M-V's.", "its_parts_kJ_per_mol": {"ωB97M-V electronic energy": 142.0, "spin–orbit shift": -2.0, "PBE0-D3(BJ) zero-point energy": -3.8, "heating to 298 K": -1.8}, "PBE0-D3(BJ)_entropy_at_298_K_J_per_mol_K": -12, "ωB97M-V_Gibbs_energy_at_1_bar_kJ_per_mol": {"298 K": 138, "500 K": 140, "700 K": 143}, "D3(BJ)_dispersion's_part_of_PBE0's_value_kJ_per_mol": 0.2}, "saddle_in_PBE0-D3(BJ)": {"imaginary_wavenumber_cm⁻¹": 705, "breaking": [{"bond": "Te–H", "length_Å": 1.785, "order": 0.53}, {"bond": "Te–C", "length_Å": 2.2, "order": 0.81}], "forming": [{"bond": "C–H", "length_Å": 1.365, "order": 0.42}], "moving_hydrogen's_intrinsic_charge_e": 0.18, "centre's_intrinsic_charge_e": -0.08, "atoms_Å": "Te 0.000 0.000 0.000; H 0.425 -0.196 1.723; C 2.547 0.349 1.868; C 1.688 -0.515 1.314; H 2.383 1.419 1.833; H 3.434 -0.013 2.375; H 1.839 -1.585 1.385"}}, "rates": {"method": "Transition-state theory for this one path, with no tunnelling or recrossing. It's capped where the step or its reverse would outrun the collisions of hard spheres 5 Å across. No saddle in the product's spin was searched, nor the crossing to it, so the real rate may be higher or lower by powers of ten. It's the forward rate alone, in the high-pressure limit, so a small molecule at a reactor's pressure can be far slower, and a surface far faster. The rates aren't checked against measurements, and an error of 10 kJ/mol changes one 8-fold at 300 °C. The methods share their entropies, whose error can be tenfold too, and isn't in the spread.", "200 °C": {"log10_of_the_rate_per_s": {"ωB97M-V": -2.5, "PBE0-D3(BJ)": -1.1, "r²SCAN-D4": -0.5, "ωB97M(2)": -2.3, "CCSD(T)": -1.8}, "spread_across_methods_in_powers_of_ten": 2.0, "in_ωB97M-V": {"set_by": "the saddle", "ΔH_kJ_per_mol": 133, "log10_of_the_prefactor_of_exp(−ΔH/RT)_per_s": 12.2}}, "300 °C": {"log10_of_the_rate_per_s": {"ωB97M-V": 0.2, "PBE0-D3(BJ)": 1.3, "r²SCAN-D4": 1.8, "ωB97M(2)": 0.4, "CCSD(T)": 0.7}, "spread_across_methods_in_powers_of_ten": 1.6, "in_ωB97M-V": {"set_by": "the saddle", "ΔH_kJ_per_mol": 133, "log10_of_the_prefactor_of_exp(−ΔH/RT)_per_s": 12.3}}, "400 °C": {"log10_of_the_rate_per_s": {"ωB97M-V": 2.1, "PBE0-D3(BJ)": 3.0, "r²SCAN-D4": 3.5, "ωB97M(2)": 2.2, "CCSD(T)": 2.5}, "spread_across_methods_in_powers_of_ten": 1.4, "in_ωB97M-V": {"set_by": "the saddle", "ΔH_kJ_per_mol": 132, "log10_of_the_prefactor_of_exp(−ΔH/RT)_per_s": 12.3}}}, "species": [{"species": "TeH(vinyl)", "name": "hydrido(vinyl)tellurium", "formula": "C2H4Te", "spin": "singlet", "starts_relaxed": {"by the learned potential": 32, "by DFT, until clearly higher": 4}, "in_PBE0-D3(BJ)": {"bonds_to_the_centre": [{"ligand": "H", "count": 1, "distances_Å": {"Te–H": 1.658}, "bond_order": 0.98, "relaxed_force_constant_N_per_m": 271, "ligand's_intrinsic_charge_e": -0.02}, {"ligand": "vinyl", "count": 1, "distances_Å": {"Te–C": 2.094}, "bond_order": 1.02, "relaxed_force_constant_N_per_m": 242, "ligand's_intrinsic_charge_e": -0.18}], "angles_degrees": {"C–Te–H": [93]}, "centre's_charge_e": {"intrinsic": 0.2, "Bader": 0.49}, "dipole_moment_D": 0.71, "highest_filled_level_eV": -6.15, "orbital_gap_eV": 5.3, "zero_point_energy_kJ_per_mol": 126.5, "entropy_at_298_K_J_per_mol_K": 306, "strongest_harmonic_infrared_bands_[cm⁻¹,km/mol]": [[946, 33], [996, 20], [1263, 29], [1658, 35], [2152, 42]], "atoms_Å": "Te 0.000 0.000 0.000; H -1.638 -0.185 0.180; C 0.722 1.402 -2.590; C -0.161 0.613 -1.996; H 0.633 1.632 -3.646; H 1.558 1.845 -2.062; H -0.993 0.185 -2.542"}}, {"species": "Te", "name": "tellurium atom", "formula": "Te", "spin": "triplet", "⟨S²⟩_in_ωB97M-V": 2.003, "spins_tried": ["singlet", "triplet"], "electronic_energies_of_other_low_spins_over_this_one_kJ_per_mol": {"broken-symmetry singlet (a mixture of spins, with ⟨S²⟩ = 1.01 in ωB97M-V)": {"ωB97M-V": 29.7, "PBE0-D3(BJ)": 32.4, "r²SCAN-D4": 31.2, "ωB97M(2)": 35.5}}, "in_PBE0-D3(BJ)": {"centre's_intrinsic_spin_population": 2.0, "dipole_moment_D": 0.0, "highest_filled_level_eV": -6.29, "orbital_gap_eV": 2.26, "zero_point_energy_kJ_per_mol": 0.0, "entropy_at_298_K_J_per_mol_K": 183, "atoms_Å": "Te 0.000 0.000 0.000"}}, {"species": "C2H4", "name": "ethylene", "formula": "C2H4", "smiles": "C=C", "spin": "singlet"}], "run_times": ["search over shapes, conformers and spins, with the learned potential OrbMol-v2, 2 runs (6 to 7 atoms): 14 to 35 s each on 4 vCPUs (AMD EPYC).", "PBE0-D3(BJ) relaxations and vibrations, in the DFT code, 3 runs (1 to 7 atoms): 10 to 181 s each on 4 vCPUs (AMD EPYC).", "single points in four functionals, with PBE0's charges and bond orders, in the DFT code, 5 runs (1 to 7 atoms): 12 to 100 s each on 4 vCPUs (AMD EPYC).", "PBE0 single points without and with spin–orbit coupling, in the DFT code, 4 runs (1 to 7 atoms): 3 to 10 s each on 4 vCPUs (AMD EPYC).", "CCSD(T) in a triple-zeta basis, and MP2 in a quadruple-zeta one, in the DFT code, 2 runs (7 atoms): 19 to 21 s each on 8 vCPUs (AMD EPYC).", "CCSD(T) in a triple-zeta basis, and MP2 in a quadruple-zeta one, in the DFT code, 2 runs (1 to 6 atoms): 5 to 10 s each on 4 vCPUs (AMD EPYC).", "search for the saddle point, with the learned potential OrbMol-v2 (7 atoms): 72 s on 4 vCPUs (AMD EPYC).", "PBE0-D3(BJ) saddle search and vibrations, in the DFT code (7 atoms): 186 s on 4 vCPUs (AMD EPYC)."]}